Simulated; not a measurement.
{"formula": "Sc4Ru3Cu", "space_group": "P4/mmm", "property": "relaxed structure and formation energy", "method": {"name": "r²SCAN", "program": "dft", "known_error": "On alloys and other crystals with few anions or none in our tests, it missed measured formation enthalpies by 0.05 eV per atom and volumes by 1.5% on average. Its competing phases and elements may have used any of our builds. Put on one zero, their energies agreed within 0.13 meV per atom in nine of ten, but about one magnetic run in fifty ended in another state."}, "notes": ["A learned potential took the relaxation's first steps, and DFT finished it. No distortion of lower symmetry was looked for, except any that an order of spins or orbitals brings, so the crystal may be unstable against one.", "The hull is built from a list of measured and predicted phases of these elements, in the same method. Most of those were relaxed by a learned potential and then loosely by DFT, which in a few left the potential's cell as it was.", "In our tests the cohesive energies of 22 transition metals missed by 0.4 eV per atom on average, and a compound carries its elements' errors in proportion.", "The states at the Fermi level are averaged over about 0.1 eV.", "A label such as Ru1 counts that element's sites, in the structure's order.", "The formation energy is relative to hcp Sc (ferromagnetic in r²SCAN, unlike the real metal; the moments lower that metal by about 40 meV per Sc atom), hcp Ru and fcc Cu.", "Our list of phases has no other structure of this formula, so none was compared."], "structure": {"cell": {"a": 4.527, "c": 6.394}, "sites": [["Sc", "4i", 0, 0.5, 0.2445], ["Ru", "1a", 0, 0, 0], ["Ru", "1b", 0, 0, 0.5], ["Ru", "1c", 0.5, 0.5, 0], ["Cu", "1d", 0.5, 0.5, 0.5]], "relaxed_in": "r²SCAN", "before_relaxation": {"source": "a calculated one from the Alexandria database", "space_group": "P4/mmm", "cell": {"a": 4.553, "c": 6.46}, "sites": [["Sc", "4i", 0, 0.5, 0.2434], ["Ru", "1a", 0, 0, 0], ["Ru", "1b", 0, 0, 0.5], ["Ru", "1c", 0.5, 0.5, 0], ["Cu", "1d", 0.5, 0.5, 0.5]]}}, "values": {"formation_energy_eV_per_atom": -0.557, "energy_above_hull_meV_per_atom": 0, "cohesive_energy_eV_per_atom": 5.42, "band_gap_eV": 0.0, "states_at_fermi_level_per_eV_per_atom": 0.47, "unenhanced_sommerfeld_coefficient_mJ_per_K2_per_mol_of_atoms": 1.11, "density_g_per_cm3": 6.92, "volume_Å3_per_atom": 16.38, "magnetic_order": "none", "dimensions_of_bonding": 3, "is_polar": false, "nearest_neighbours_Å": {"Sc–Ru": 2.75, "Sc–Cu": 2.79}, "neighbours": {"Sc": "6 Ru (4 at 2.75 and 2 at 2.79 Å), 2 Cu at 2.79 Å and 6 Sc (1 at 3.13, 4 at 3.20 and 1 at 3.27 Å)", "Ru1": "8 Sc at 2.75 Å and 6 Ru at 3.20 Å", "Ru2": "8 Sc at 2.79 Å, 2 Ru at 3.20 Å and 4 Cu at 3.20 Å", "Ru3": "8 Sc at 2.75 Å, 2 Cu at 3.20 Å and 4 Ru at 3.20 Å", "Cu": "8 Sc at 2.79 Å and 6 Ru at 3.20 Å"}, "lowest_mixture_of_other_formulas": [{"formula": "Sc6Ru5Cu", "space_group": "Immm", "share_of_atoms": 0.5, "formation_energy_eV_per_atom": -0.565, "structure_is_from": "Alexandria"}, {"formula": "Sc3Ru2Cu", "space_group": "P4/mmm", "share_of_atoms": 0.5, "formation_energy_eV_per_atom": -0.532, "structure_is_from": "OQMD"}], "energy_above_that_mixture_meV_per_atom": -9}, "notes_on_the_results": {"notes": ["The relaxed crystal is itself among the listed phases, one from Alexandria.", "No lower state came from starting with parallel spins."]}, "run_times": {"relaxation_and_ground_state": ["The learned potential PET-MAD, first guess at the structure, which DFT may not use (8 atoms): 16 s on 4 vCPUs (AMD EPYC).", "r²SCAN single point, 5 runs (8 atoms): from 8 s (256 k-points, light settings) to 16 s (256 k-points, spin-polarised, light settings) on 4 vCPUs (AMD EPYC), summing to 58 s.", "r²SCAN relaxation (8 atoms, 256 k-points, 4 steps): 16 s on 4 vCPUs (AMD EPYC).", "r²SCAN relaxation (8 atoms, 640 k-points, 4 steps): 11 s on 16 vCPUs (AMD EPYC).", "r²SCAN single point with band energies (8 atoms, 360 k-points, bands at 165 k-points): 18 s on 4 vCPUs (AMD EPYC).", "Together these used 10 vCPU-minutes."]}}